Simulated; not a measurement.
{"film": "amorphous In–Ga–Zn oxide (In:Ga:Zn = 4:2:3)", "defect": "one added H", "method": "Plane-wave PAW DFT in VASP 6.6.1, with the potentials In_d, Ga_d_GW, Zn, O and H, at 450 eV, in a periodic amorphous cell of about 72 metal atoms, made self-consistent at the one k-point (¼, ¼, ¼). Each run begins with a rough one in PBEsol, which in a charged cell gives a BRMIX warning, as it starts from neutral atoms. Every run is a single point at a structure that r²SCAN relaxed in our DFT code, in a cell that a learned potential had quenched. A defect's structure is a minimum from a search about one site. It needn't be the lowest there, nor its charge the stable one. The cell has one defect for about 100 O, and a uniform background cancels any charge. Its O are matched to the perfect film's by the least movement, which also names any vacant site, and a distance from the defect is from the nearest of that site and its H. r²SCAN and LAK are meta-GGAs, and HSE06 is a screened hybrid. A quadrupole coupling, as NMR sees it, is C_Q = eQV_zz/h, where V_zz is the largest principal value in size of the electric field gradient at the nucleus, with the atoms at rest and no spin. η is that tensor's asymmetry, from 0 to 1, and near 1 the sign of C_Q means little. Q is 2.85783 for ²H, −25.58 for ¹⁷O, 772 for ¹¹⁵In, 107 for ⁷¹Ga and 122 for ⁶⁷Zn, in mb (Pyykkö, Mol. Phys. 116, 1328, 2018), the last good to 8%. The cores are frozen, so their polarisation is left out. The atoms described are any H, any hydroxyl's O, the nearest metal to any H on metal and, where electrons are trapped, the nearby metal or pair of metals whose spheres gain most s electrons in r²SCAN. Beside an H, those must also match the metals that hold the electrons in our DFT code. If that leaves no O or no metal, the most changed one is added, which is that within 4 Å whose 1s level the defect moves most, up or down. In, Ga and Zn count as bonded to O within 2.65, 2.35 and 2.5 Å, and to H within 2.45, 2.2 and 2.25, and H to O within 1.3.", "film's_making": "The film is modelled by 6 cubic, periodic and stoichiometric cells of 168 atoms, with no surface and no hydrogen of their own. A learned potential cooled each from a melt, at 10 K/ps from 1,900 to 700 K, at no pressure. 2 more of this film's cells were dropped for beginning to crystallise. r²SCAN relaxed the cells to zero pressure, though a cube keeps a shear stress of about 1 GPa, and aged them: it put a vacancy (neutral, and +2) or a proton at each O, or a hydride beside each metal atom, relaxed, undid that and relaxed again, and kept any form that was over 0.04 eV lower with no O–O or metal–metal bond. A wider search can still find lower ones. A sputtered or ALD film isn't made so, and its structure may differ.", "known_errors": "Against PySCF's r²SCAN with all electrons in 11 small molecules, the gradients at In, Ga and Zn were on average 10 to 12% too small with the usual potentials, and 2 to 4% with semicore ones, which free the next s and p shells. With either they were about 4% too small at O, and 3% too large at H. In four cells of amorphous InGaZnO₄, semicore potentials raised In's by 10%, Ga's by 9% and Zn's by 4%. No value here is corrected for that. In five defects' cells with the usual potentials, a cutoff of 600 eV or four k-points moved an element's in r²SCAN by under 1% on average. No larger cell was tried, and no second code has repeated a film.", "lab_check": "Against seven measured couplings of Zn, Ga and O in crystalline oxides and hydroxides, r²SCAN's median miss was 20%, which misses our bar of 15%, LAK's 20% and HSE06's 18%. r²SCAN's were 20 to 26% too small at three Ga, 43% at the one Zn, and up to 17% too large at three O. With semicore potentials, which we tried afterwards, its median miss was 18%. We found none at In or H, or in a film.", "series": "Quadrupole couplings: added H atoms in amorphous In–Ga–Zn oxide (In:Ga:Zn = 4:2:3)", "cell": {"name": "cell 3, site 123", "atoms_with_no_defect": "In32 Ga16 Zn24 O96", "side_Å": 13.0, "film's_density_g/cm³": 6.04}, "charge": "−1", "hydrogen_is": "a hydroxyl", "atoms_within_4_Å_of_the_defect_or_described_below,_by_their_numbers_in_this_cell,_xyz_in_Å": "H 168: 0.00 0.00 0.00; O 82: -0.27 0.93 0.15; O 101: 1.40 -1.46 -0.08; Zn 59: 1.36 1.95 -0.22; Ga 32: -2.14 1.19 0.29; O 86: -2.60 -0.22 -0.96; O 72: -0.51 -1.75 2.14; Zn 61: 1.35 -1.88 1.85; In 1: -1.59 -1.50 -2.34; O 123: -1.21 -2.93 -0.72; Ga 39: -1.29 -0.36 2.97; O 110: -2.61 0.48 1.93; Zn 63: 0.72 -3.23 -0.69; Zn 49: -1.72 -2.77 1.09; O 122: 3.20 1.27 -0.12; O 115: 1.42 2.29 -2.16; In 25: 3.28 -1.01 -0.79; O 150: 2.58 -0.45 -2.69; In 27: 0.93 -1.51 -3.34; O 125: -2.05 2.99 1.25; O 79: -0.10 0.74 3.78; O 117: 1.13 3.61 0.85", "about_this_form": ["In r²SCAN this form's highest filled level lies over the conduction edge or within 0.3 eV of it, so in a larger cell the band may take its electrons.", "The perfect film here is a lower form of the cell, to which the search for this defect led.", "Its H is bonded as at charge +1, and metals nearby trap the two further electrons. Except in Ga-rich films with no In, such forms nearly always lie over their site's form at +1 in HSE06, even with the Fermi level at the conduction edge.", "The film doesn't go back once this defect is undone, so its changes include a lasting rearrangement."], "nuclei": [{"nucleus": "²H of atom 168", "is": "a hydroxyl's H", "neighbours_(and_how_many_O_each_metal_has)": "nearest O at 0.981 and 2.02 Å; its O has Ga at 1.90 Å (5 O), Zn at 1.96 Å (4 O)", "C_Q_MHz": {"r²SCAN": 0.249, "LAK": 0.248, "HSE06": 0.25}, "η": {"r²SCAN": 0.08, "LAK": 0.08, "HSE06": 0.08}}, {"nucleus": "¹⁷O of atom 82", "is": "a hydroxyl's O", "neighbours_(and_how_many_O_each_metal_has)": "Ga at 1.90 Å (5 O), Zn at 1.96 Å (4 O); H at 0.981 Å", "from_the_defect_Å": 0.98, "in_the_perfect_film": "Ga at 1.86 Å (5 O), Zn at 1.93 Å (4 O), In at 2.05 Å (5 O)", "moved_from_there_Å": 0.19, "in_the_perfect_film_in_r²SCAN": {"C_Q_MHz": 4.64, "η": 0.51}, "C_Q_MHz": {"r²SCAN": 7.1, "LAK": 6.82, "HSE06": 7.27}, "η": {"r²SCAN": 0.72, "LAK": 0.83, "HSE06": 0.71}}, {"nucleus": "¹¹⁵In of atom 1", "is": "a metal with a share of the trapped electrons", "neighbours": "O at 2.13, 2.18, 2.19 and 2.32 Å; nearest metal In at 2.72 Å", "from_the_defect_Å": 3.2, "in_the_perfect_film": "O at 2.05, 2.12, 2.14, 2.28 and 2.34 Å; nearest metal Zn at 2.95 Å", "moved_from_there_Å": 2.13, "s_electrons_gained_in_r²SCAN": 0.17, "in_the_perfect_film_in_r²SCAN": {"C_Q_MHz": 367, "η": 0.63}, "C_Q_MHz": {"r²SCAN": 351, "LAK": 352, "HSE06": 369}, "η": {"r²SCAN": 0.81, "LAK": 0.87, "HSE06": 0.83}}, {"nucleus": "¹¹⁵In of atom 27", "is": "a metal with a share of the trapped electrons", "neighbours": "O at 2.06, 2.11, 2.22 and 2.36 Å; nearest metal In at 2.72 Å", "from_the_defect_Å": 3.79, "in_the_perfect_film": "O at 2.08, 2.13, 2.23, 2.25, 2.26 and 2.32 Å; nearest metal Ga at 3.12 Å", "moved_from_there_Å": 0.89, "s_electrons_gained_in_r²SCAN": 0.1, "in_the_perfect_film_in_r²SCAN": {"C_Q_MHz": -225, "η": 0.75}, "C_Q_MHz": {"r²SCAN": -218, "LAK": -213, "HSE06": -227}, "η": {"r²SCAN": 0.72, "LAK": 0.82, "HSE06": 0.77}}], "other_atoms_within_4_Å": {"columns": "the atom (and its neighbours), its distance from the defect in Å, C_Q in MHz in the perfect film in r²SCAN, the same here in r²SCAN, LAK and HSE06, and η here in r²SCAN", "rows": ["O 101 (InZn2, was In2Zn2) 2.02 -2.44 3.01 2.80 3.13 0.90", "Zn 59 (4 O) 2.39 -10.7 11.8 11.9 11.8 0.77", "Ga 32 (5 O) 2.47 8.1 8.3 8.2 8.5 0.32", "O 86 (In3Ga) 2.78 -1.40 -2.81 -2.67 -2.94 0.80", "O 72 (GaZn2) 2.81 4.60 4.95 4.65 5.09 0.25", "Zn 61 (4 O) 2.97 32.8 31.0 31.6 31.4 0.30", "O 123 (InZn3) 3.25 -3.37 -1.77 -1.66 -1.78 1.00", "Ga 39 (4 O) 3.26 16.0 17.5 17.6 18.5 0.37", "O 110 (InGa2Zn) 3.28 -2.15 -2.40 -2.30 -2.49 0.61", "Zn 63 (4 O) 3.38 23.1 15.4 15.7 15.6 0.20", "Zn 49 (4 O) 3.44 20.7 26.9 27.5 27.5 0.33", "O 122 (InGaZn2) 3.44 1.74 2.80 2.72 2.84 0.15", "O 115 (GaZn2) 3.46 4.16 5.22 4.84 5.40 0.94", "In 25 (6 O) 3.52 -377 -340 -340 -361 0.66", "O 150 (In2Ga, was In3Ga) 3.75 -2.15 4.97 4.60 5.25 0.53", "O 125 (InGaZn2) 3.84 1.92 1.72 1.59 1.84 0.28", "O 79 (Ga2Zn) 3.86 5.66 5.80 5.39 6.00 0.54", "O 117 (Zn4) 3.87 1.52 1.56 1.50 1.59 0.59"]}, "run_times": ["r²SCAN ground state, with core levels and field gradients, in VASP, 2 runs (168 to 169 atoms): 749 to 877 s each on 16 vCPUs (AMD EPYC, Intel Xeon).", "LAK ground state, with core levels and field gradients, in VASP (169 atoms): 1,139 s on 16 vCPUs (Intel Xeon).", "HSE06 ground state, with core levels and field gradients, in VASP (169 atoms): 3,122 s on 16 vCPUs (Intel Xeon)."]}